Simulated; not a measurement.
{"formula": "MgGa2SnN4", "space_group": "I-42m", "property": "second-order optical susceptibility", "method": {"name": "r²SCAN perturbation theory to third order, for the electrons at low frequency with the ions held", "program": "The DFT code, with our own scripts for the figures over directions", "known_error": "In our tests on 17 crystals with gaps over 1.5 eV in r²SCAN, a main entry was typically 15% from the one measured with infrared light and at worst 3 times it, in NaNO₂, and small entries were far rougher."}, "notes": ["The response has local fields but no excitons, and keeps r²SCAN's own gap, which is about 1.7 eV on its k-mesh, though a mesh can miss the band edges.", "d is half of χ⁽²⁾, in Voigt's notation with x, y and z along a, b and c. Symmetry, and Kleinman's at low frequency, gives the entries that aren't listed, and all change sign in the inverted crystal.", "A powder's d is Kurtz and Perry's root mean square over orientations, which ignores phase matching. The largest d is a size, without its sign.", "Miller's ratio is the powder's d over the cube of the mean linear susceptibility.", "A direction in square brackets is a lattice vector's.", "The values leave out spin–orbit coupling.", "The remaining notes are on the crystal's structure and ground state.", "The gap in r²SCAN is typically 20 to 30% too narrow, by our tests."], "structure": {"cell": {"a": 4.642, "c": 9.333}, "sites": [["Mg", "2a", 0, 0, 0], ["Ga", "4d", 0, 0.5, 0.25], ["Sn", "2b", 0, 0, 0.5], ["N", "8i", 0.2499, 0.2499, 0.1336]], "relaxed_in": "r²SCAN", "starting_structure": "a calculated one from the Alexandria database"}, "values": {"powder_d_pm_per_V": 4.47, "largest_d_with_pump_and_harmonic_polarised_alike_pm_per_V": 6.11, "light_polarised_for_that_d": "along [221]", "d_pm_per_V": {"d14": 5.29}, "refractive_indices_for_light_polarised": {"across c": 2.381, "along c": 2.417}, "miller_ratio_pm_per_V": 0.042}, "ground_state": {"method": "r²SCAN", "program": "dft", "energy_above_hull_meV_per_atom": 44, "magnetic_order": "none"}, "run_times": {"this_property": ["r²SCAN DFPT Raman tensors and χ⁽²⁾ with their ground state (8 atoms, 5×5×5 k-mesh, 9×9×9 k-mesh for the density and further k-points of its own for the field's response): 94 s on 16 vCPUs (AMD EPYC)."]}}